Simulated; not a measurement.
{"formula": "CdVO3", "space_group": "Pnma", "property": "relaxed structure and formation energy", "method": {"name": "r²SCAN+U (U = 1 eV on V)", "program": "dft", "known_error": "On oxides and halides with a U in our tests, it missed measured formation enthalpies by 0.03 eV per atom and volumes by 1% on average. Its competing phases and elements may have used any of our builds. Put on one zero, their energies agreed within 0.13 meV per atom in nine of ten, but about one magnetic run in fifty ended in another state."}, "notes": ["A learned potential took the relaxation's first steps, and DFT finished it. No distortion of lower symmetry was looked for, except any that an order of spins or orbitals brings, so the crystal may be unstable against one.", "The hull is built from a list of measured and predicted phases of these elements, in the same method. Most of those were relaxed by a learned potential and then loosely by DFT, which in a few left the potential's cell as it was.", "The energies of the metals with a U, and of O₂, F₂ and Cl₂, each have a shift that is fitted to measured formation enthalpies.", "A label such as O1 counts that element's sites, in the structure's order.", "The formation energy is relative to hcp Cd, V's fitted energy and O₂'s fitted energy.", "In our tests on six oxides and oxyhalides of Ti or V with one d electron, the gap in r²SCAN with a U was 0.1 to 0.7 eV too narrow in three, but about 0.8 too wide in the three whose measured gaps are only 0.1 to 0.2 eV.", "r²SCAN+U can choose the wrong magnetic order, or give one to a crystal that really has none.", "A U can give moments to a compound with one d electron that really has none, as it does the metal SrVO₃, and VO₂, whose ions really pair."], "caution": "Some of these results are doubtful; see the notes after them.", "values": {"formation_energy_eV_per_atom": -2.062, "energy_above_hull_meV_per_atom": 0, "band_gap_eV": 1.34, "gap_is_direct": false, "least_direct_gap_eV": 1.5, "density_g_per_cm3": 5.22, "volume_Å3_per_atom": 13.44, "magnetic_order": "ferromagnetic", "kind_of_order_is_decided_in_this_method": true, "net_moment_μB_per_formula_unit": 1.0, "dimensions_of_bonding": 3, "is_polar": false, "nearest_neighbours_Å": {"V–O": 1.67, "Cd–O": 2.21}, "neighbours": {"Cd": "6 O at 2.21 to 2.48 Å", "V": "5 O (1 at 1.67 and 4 at 1.89 to 1.97 Å) [VO₅ square pyramid]", "O1": "3 V (2 at 1.94 and 1 at 1.97 Å) and 1 Cd at 2.48 Å", "O2": "1 V at 1.89 Å and 3 Cd (1 at 2.21 and 2 at 2.26 Å)", "O3": "1 V at 1.67 Å and 2 Cd at 2.40 Å"}, "shortest_distances_of_other_pairs_Å": {"V–V": 3.05, "Cd–V": 3.3, "Cd–Cd": 3.57}, "lowest_mixture_of_other_formulas": [{"formula": "CdV2O4", "space_group": "I4_1/a", "share_of_atoms": 0.35, "formation_energy_eV_per_atom": -2.202, "structure_is_from": "the Materials Project"}, {"formula": "Cd2V2O7", "space_group": "C2/m", "share_of_atoms": 0.33, "formation_energy_eV_per_atom": -2.081, "structure_is_from": "the Materials Project"}, {"formula": "Cd9V4O19", "space_group": "P1", "share_of_atoms": 0.32, "formation_energy_eV_per_atom": -1.847, "structure_is_from": "the Materials Project"}], "energy_above_that_mixture_meV_per_atom": -13}, "measured": ["Measured at an unlisted temperature: a = 14.301 Å, b = 3.598 Å and c = 5.204 Å (Onoda and Nishiguchi, Journal of Physics: Condensed Matter 11, 749, 1999; COD 1521695). The relaxed volume is 0.3% larger. In the measured cell, the relaxed fractional coordinates put every atom within 0.07 Å of its measured place.", "The measured magnetic order is ferromagnetic, at 2 K, by SQUID magnetometry, on a polycrystal (Tsirlin et al., arXiv:1104.2495, 2011).", "The measured net moment is about 1 μB per formula unit, at 2 K, by SQUID magnetometry, on a polycrystal (Tsirlin et al., arXiv:1104.2495, 2011).", "The measured Curie temperature is 24 K (quoted by Tsirlin et al., arXiv:1104.2495, 2011).", "The measured Weiss temperature is 46 K, from the magnetic susceptibility, on a polycrystal (Tsirlin et al., arXiv:1104.2495, 2011).", "A real order can be non-collinear, or repeat over a longer distance than any of the few arrangements that are calculated.", "A measured moment includes the orbital part, which a calculation without spin–orbit coupling leaves out.", "Measured: net moment 0.2 μB/atom (roughly, at 2 K, by SQUID magnetometry, on a polycrystal).", "Measured: volume 13.39 Å³/atom (diffraction)."], "structure": {"cell": {"a": 14.31, "b": 3.574, "c": 5.254}, "sites": [["Cd", "4c", 0.1802, 0.25, 0.127], ["V", "4c", 0.4186, 0.25, 0.0807], ["O", "4c", 0.056, 0.25, 0.4556], ["O", "4c", 0.3071, 0.25, 0.8874], ["O", "4c", 0.3889, 0.25, 0.3878]], "relaxed_in": "r²SCAN+U (U = 1 eV on V)", "before_relaxation": {"source": "a measured one from the Crystallography Open Database", "space_group": "Pnma", "cell": {"a": 14.301, "b": 3.598, "c": 5.204}, "sites": [["Cd", "4c", 0.1816, 0.25, 0.1383], ["V", "4c", 0.4194, 0.25, 0.0826], ["O", "4c", 0.0579, 0.25, 0.4579], ["O", "4c", 0.3059, 0.25, 0.8936], ["O", "4c", 0.3904, 0.25, 0.393]]}}, "notes_on_the_results": {"notes": ["Through its 6 O, Cd shares edges with 2 Cd and 2 V, and corners with 4 Cd (Cd–O–Cd 114°) and 4 V. Through its 5 O, V shares edges with 2 Cd and 2 V, and corners with 4 Cd and 2 V (V–O–V 134°).", "Another structure of this formula, one from the Materials Project in space group Pnma too but with its atoms arranged differently, lies 45 meV per atom above the crystal.", "The relaxed crystal is itself among the listed phases, one from the Materials Project, and the Materials Project or the COD lists a sample in its space group.", "Occupations of the d shells' natural orbitals, out of 1 for each spin, with U = 1 eV on V: V, majority 0.98, 0.34, 0.30, 0.27, 0.26 and minority 0.29, 0.26, 0.24, 0.21, 0.10.", "The electrons with a U may settle in several states, and this is the lowest that a search found in this cell.", "The band gap is indirect, from Γ to a point near k = (0.08, 0.48, 0.47). Both edges of the gap belong to the majority spin. The least direct gap within one spin lies at the zone-boundary point k = (0, 0.5, 0.5). Here k is in the reciprocal axes of the conventional cell."]}, "run_times": {"relaxation_and_ground_state": ["r²SCAN+U single point, 15 runs (20 atoms): from 14 s (40 k-points, light settings) to 45 s (40 k-points, spin-polarised, light settings) on 4 vCPUs (AMD EPYC), summing to 6.3 min.", "r²SCAN+U single point, 11 runs (spin-polarised): from 12 s (40 atoms, 24 k-points, light settings) to 21 s (20 atoms, 140 k-points) on 16 vCPUs (AMD EPYC), summing to 2.8 min.", "r²SCAN+U search for the lowest filling of the orbitals, 2 runs (20 atoms, 12 k-points, spin-polarised, light settings): 13 to 18 s each on 4 vCPUs (AMD EPYC).", "r²SCAN+U relaxation (20 atoms, 40 k-points, spin-polarised, 7 steps): 25 s on 16 vCPUs (AMD EPYC).", "r²SCAN+U single point with band energies, 2 runs (20 atoms, 140 k-points, spin-polarised): 17 s (bands at 9 k-points) and 20 s (bands at 53 k-points) on 16 vCPUs (AMD EPYC).", "Together these used 89 vCPU-minutes."]}}